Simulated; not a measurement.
{"formula": "BiSc6S3", "space_group": "P2_1/m", "property": "magnetic ground state among collinear orders", "method": {"name": "r²SCAN", "program": "dft", "known_error": "On metals with no moment on V to Ni or in an f shell in our tests, it told rightly whether a magnet has a net moment or is an antiferromagnet in 4 of 7, gave moments to 7 of 18 that have no magnetic order, and made weak magnets' moments several times too large. Its competing phases and elements may have used any of our builds. Put on one zero, their energies agreed within 0.13 meV per atom in nine of ten, but about one magnetic run in fifty ended in another state."}, "notes": ["The moments are spins alone, and a site's is that within a sphere whose radius is about 0.4 of its atom's shortest bond.", "A label such as Sc1 counts that element's sites, in the structure's order.", "The values with spin–orbit coupling rest on a further run, with no atom moved and the spins started along c. All the others leave it out."], "caution": "Some of these results are doubtful; see the notes after them.", "values": {"magnetic_order": "antiferromagnetic", "kind_of_order_is_decided_in_this_method": false, "net_moment_μB_per_formula_unit": 0.0, "site_moments_μB": {"Sc1": [0.05, -0.05], "Sc3": [0.1, -0.1], "Sc4": [0.13, -0.13], "Sc5": [0.19, -0.19], "Sc6": [0.09, -0.09]}, "with_spin_orbit": {"sizes_of_spin_moments_μB": {"Sc": {"from": 0.01, "to": 0.18}}}, "without_it_on_the_same_k_points": {"sizes_of_spin_moments_μB": {"Sc": {"from": 0.01, "to": 0.19}}}, "list_of_orders": [{"order": "the ground state's order (spins opposed in all of the Sc5–Sc5 pairs at 5.98 Å)", "energy_meV_per_magnetic_atom": -3.8}, {"order": "no moments", "energy_meV_per_magnetic_atom": 0}]}, "structure": {"cell": {"a": 9.925, "b": 3.634, "c": 11.786, "beta": 101.63}, "sites": [["Bi", "2e", 0.0562, 0.25, 0.185], ["Sc", "2e", 0.1919, 0.25, 0.9556], ["Sc", "2e", 0.3792, 0.25, 0.5093], ["Sc", "2e", 0.534, 0.25, 0.1179], ["Sc", "2e", 0.6727, 0.25, 0.7357], ["Sc", "2e", 0.7932, 0.25, 0.2938], ["Sc", "2e", 0.9123, 0.25, 0.5976], ["S", "2e", 0.15, 0.25, 0.5576], ["S", "2e", 0.5184, 0.25, 0.3357], ["S", "2e", 0.6439, 0.25, 0.9428]], "relaxed_in": "r²SCAN", "starting_structure": "a calculated one from the Alexandria database"}, "ground_state": {"method": "r²SCAN", "program": "dft", "energy_above_hull_meV_per_atom": 91}, "notes_on_the_results": {"notes": ["By their coarse meshes of k-points, the list's energies can be several meV off.", "The crystal's relaxation moved far from the starting structure.", "The magnetic order is undecided, since the lowest states are too close to rank with confidence. The values are for one of them. Spins are parallel out to 2.96 Å, and opposed in all of the Sc3–Sc3 pairs at 3.28 Å and in none of the Sc3–Sc4 pairs at 3.45 Å. The spins form (001) layers 1.9 to 5.1 Å apart, two up and two down. The pairs that S bridges at over 140° are Sc–S–Sc at 4.97 Å (161°), all opposed. Only some starts reach its moments, and DFT often gives such a metal moments that the real one lacks, so this one's may not be real.", "This is the lowest state found from 14 collinear starts. The list's distances and energies, per magnetic atom, are from rougher runs with fewer k-points, on the structure relaxed from parallel spins. With the two compared states relaxed and with the full k-points, this state lies 3.5 meV per magnetic atom below the state without moments. The atoms that count as magnetic here are half of the Sc."]}}